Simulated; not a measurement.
{"formula": "ScAu2Zn3", "space_group": "P6/mmm", "property": "plasma frequency and Fermi velocity", "method": {"name": "r²SCAN", "program": "The DFT code and BoltzTraP2 26.3.1", "known_error": "In our tests on 28 metals, its plasma frequencies missed the measured ones by 13% in the median and were mostly too high, most of all in the magnets Fe and FeSn, at 1.7 and 2.6 times the measured."}, "notes": ["BoltzTraP2 interpolated the bands from 407 irreducible k-points. The sums over the Fermi surface are at 300 K, without spin–orbit coupling. The plasma frequency is Drude's, unscreened. All electrons are taken to have one mean free path λ, which isn't calculated. Correlations that make electrons heavier are left out."], "values": {"plasma_frequency_eV": 4.17, "rms_fermi_velocity_1e5_m_per_s": 6.2, "resistivity_times_mean_free_path_1e-16_ohm_m2": 21.8, "lowest_plasma_frequency_eV": 3.02, "highest_plasma_frequency_eV": 5.81, "resistivity_times_mean_free_path_along_best_axis_1e-16_ohm_m2": 13.8, "resistivity_times_mean_free_path_along_worst_axis_1e-16_ohm_m2": 30.8}, "structure": {"cell": {"a": 5.126, "c": 4.457}, "sites": [["Sc", "1a", 0, 0, 0], ["Au", "2c", "1/3", "2/3", 0], ["Zn", "3g", 0.5, 0, 0.5]], "relaxed_in": "r²SCAN", "starting_structure": "a calculated one from the Alexandria database"}, "ground_state": {"method": "r²SCAN", "program": "dft", "energy_above_hull_meV_per_atom": 25, "magnetic_order": "none"}, "notes_on_the_results": {"notes": ["The plasma frequency is 3.02 eV in the ab plane and 5.81 along c, with a root mean square of 4.17. On their own k-mesh, these sums have 0.29 states per eV and atom at the Fermi level.", "The resistivity times λ is 30.8 × 10⁻¹⁶ Ω m² in the ab plane and 13.8 along c, with a harmonic mean of 21.8."]}, "run_times": {"this_property": ["r²SCAN single point with band energies, 4 runs (6 atoms, 576 k-points): from 9 s (bands at 72 k-points) to 27 s (bands at 320 k-points) on 4 vCPUs (AMD EPYC), summing to 70 s.", "r²SCAN single point with band energies (6 atoms, 576 k-points, bands at 407 k-points): 8 s on 16 vCPUs (AMD EPYC).", "BoltzTraP2, band interpolation and Boltzmann transport, 3 runs (6 atoms): from 9 s (4 bands, 72 irreducible k-points) to 10 s (4 bands, 407 irreducible k-points) on 4 vCPUs (AMD EPYC), summing to 28 s.", "Together these used 8.7 vCPU-minutes."]}}